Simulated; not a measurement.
{"subject": "Diffusion of one Al adatom on Cu(100)", "series": ["Adatoms on Cu(100), in which the adatom changes", "Al adatoms on metals' fcc (100) faces, in which the substrate's metal changes"], "substrate": "The cell has Cu₈₀ and one adatom, in 10.07 × 10.07 Å at 90°, and is 22.6 Å high. It was cut from the fcc crystal (a = 3.561 Å in r²SCAN+rVV10), with close-packed rows along x, and its lowest 32 atoms are held. The clean slab was relaxed in each semilocal method, also from one random shake, which found nothing lower by over 0.02 eV. No other reconstruction was tried, whatever the real face does.", "method": {"r²SCAN+rVV10": "Plane-wave PAW in the DFT code, with a cutoff of 450 eV (the middle of a smooth one), 3 × 3 k-points centred on Γ, Gaussian smearing of 0.15 eV extrapolated to zero, and a dipole correction. Sites and saddles were run without spin, unless a test of each found a lower magnetic state. Each site and saddle is converged to 0.03 eV/Å on DFT's own forces, and each saddle's DFT curvature along its path is negative or nearly zero, unless a doubt says otherwise. Forces had an SCF tolerance of 1e-6 eV an atom, which is looser than the default. Each energy had the default, and the program's search for lower electronic states.", "PBEsol": "Converged in the same way at its own lattice constant (+0.1%), with a cutoff of 420 eV. Its points began at r²SCAN+rVV10's, and it had no search of its own for other sites or paths.", "RPBE": "Converged in the same way at its own lattice constant (+3.2%), with a cutoff of 420 eV. Its points began at r²SCAN+rVV10's, and it had no search of its own for other sites or paths.", "search": "The learned potential PET-MAD-S v1.6.0 and then PET-OMAD-S v1.0.0, corrected to this case's 14 r²SCAN+rVV10 points, proposed the structures. From 5 unlike places it found 1 site and traced 1 path between sites, and 2 exchanges with one surface atom, of which DFT followed the lowest if it came within about 0.6 eV of the hops. Every energy here is DFT's, but which sites a saddle joins, and the stability of each point in other directions, rest on that corrected potential.", "left_out": "The energies have no zero-point or thermal part, and no spin–orbit coupling. The cell is neutral, and the surface has no defects but those named."}, "known_errors": ["Against 87 measured barriers on flat faces, mostly of metals, r²SCAN+rVV10's median error is 26% (0.08 eV), more often too high than too low, which misses our mark of 20%. Between cases that share an adatom or a substrate and differ by over 0.1 eV, it has the right order in 169 of 186 pairs, with a mean error of 47% of the mean difference. The measurements have errors too, and those of different laboratories sometimes differ severalfold. On the 67 that all three have, the median errors are 25% in r²SCAN+rVV10, 26% in PBEsol and 19% in RPBE.", "Against 26 measured adsorption energies of metal atoms, nearly all on metals, r²SCAN+rVV10's median error is 26% (0.53 eV; always guessing the measured median gives 15%), and it binds too strongly in 21. That misses our mark of 10%.", "A harder search from other starts, begun on another potential, was made for 24 random cases of this sort. It changed none of 31 barriers by over 0.03 eV, and 2 more had a value in only one of the searches. Rearranged structures are only met by chance, and it met one over 0.1 eV below the usual search's lowest in 1 of those cases. In one its lowest site was 1.6 eV (20%) higher.", "In 15 random cases on flat metals, two more layers with a finer k-mesh and more vacuum changed barriers by a mean of 0.01 eV (2% of their mean size) and at most 0.03 eV, and adsorption energies by a mean of 0.04 eV (1% or less of their mean size) and at most 0.14 eV. In 1 case the larger cell gave no barrier. In one more the two cells' lowest sites were unlike structures, 2.8 eV apart.", "In 11 random cases on flat metals, a wider cell changed barriers by a mean of 0.01 eV (3% of their mean size) and at most 0.07 eV, and adsorption energies by a mean of 0.04 eV (1% of their mean size) and at most 0.11 eV. In one more the two cells' lowest sites were unlike structures, 1.1 eV apart."], "meanings": "An adsorption energy is from the clean slab and the free atom, and is negative where the atom binds. A barrier for hopping is the highest saddle on the lowest route that was found from the adatom's lowest site to a copy of it, less that site's energy. A structure counts as rearranged, and not as a site, if an atom of the slab has left its place, or if the adatom lies over 2 Å below where it would touch the slab from above (by covalent radii). In an exchange the adatom takes a surface atom's place, and that atom becomes the adatom. Its barrier also counts from the lowest site.", "energies_eV": {"barrier for hopping, in the easiest direction": {"r²SCAN+rVV10": 0.562, "PBEsol": 0.551, "RPBE": 0.481}, "barrier for exchange with a surface atom": {"r²SCAN+rVV10": 0.797, "PBEsol": 0.772, "RPBE": 0.579}, "adsorption energy": {"r²SCAN+rVV10": -3.787, "PBEsol": -3.845, "RPBE": -3.038}}, "agreement_between_methods": ["The barrier for hopping spans 0.081 eV among these 3 methods, or 15% of their mean size.", "The adsorption energy spans 0.807 eV among these 3 methods, or 23% of their mean size.", "Of the easiest hop and exchange, the easiest hop is lower in r²SCAN+rVV10, PBEsol and RPBE.", "They agree on the sign of each energy that more than one of them gives."], "rates_per_second": {"about": "At 25, 100, 250 and 400 °C, for crossing one copy of that saddle from the site that its barrier counts from, by transition-state theory with no tunnelling or recrossing. Every method takes r²SCAN+rVV10's prefactors, which treat the adatom alone, on a held slab, as a quantum harmonic oscillator. The prefactors haven't been checked against measurements, and an error of 0.1 eV in a barrier changes a rate 49-fold at 25 °C and 5.6-fold at 400 °C.", "hopping, in the easiest direction": {"prefactor": "6.8e12, 6.7e12, 6.6e12, 6.6e12 (from vibrations of 5.7, 5.7 and 7.5 THz at the site, and 4.8 and 7.8 THz across the saddle)", "r²SCAN+rVV10": "2.1e3, 1.7e5, 2.5e7, 4.1e8", "PBEsol": "3.3e3, 2.4e5, 3.3e7, 4.9e8", "RPBE": "5.0e4, 2.1e6, 1.5e8, 1.6e9", "fastest_over_slowest": "23, 12, 6, 4"}, "exchange with a surface atom": {"prefactor": "6.8e12, 6.7e12, 6.6e12, 6.6e12 (assumed to be that for hopping in the easiest direction, so these rates may be tenfold off or more)", "r²SCAN+rVV10": "2.3e-1, 1.2e2, 1.4e5, 7.1e6", "PBEsol": "6.1e-1, 2.5e2, 2.4e5, 1.1e7", "RPBE": "1.1e3, 1.0e5, 1.7e7, 3.0e8", "fastest_over_slowest": "4.8e3, 8.8e2, 1.3e2, 43"}}, "routes_in_r²SCAN+rVV10": {"barrier for hopping, in the easiest direction": "Routes of this height span the whole plane. On the corrected potential one of them has 1 move, of 2.5 Å, and advances by (0.0, -2.5) Å.", "barrier for exchange with a surface atom": "On the corrected potential the Cu atom that is pushed out ends 3.6 Å from where the adatom was."}, "sites_and_saddles_in_r²SCAN+rVV10": {"lowest site": {"place": "a fourfold hollow", "nearest_neighbours_A": "4 Cu at 2.42", "height_over_the_clean_slab's_outermost_atom_A": 1.63, "most_displaced_atom_of_the_slab": "Cu, by 0.06 Å", "adatom's_Bader_charge_e": 0.97, "adatom's_Hirshfeld_moment_muB": 0.0, "change_in_the_work_function_eV": -0.08, "atoms_around_the_adatom_A": "Al 0.00 0.00 0.00; Cu 1.29 1.29 -1.59; Cu -1.29 -1.29 -1.59; Cu 1.29 -1.29 -1.59; Cu -1.29 1.29 -1.59; Cu 0.00 0.00 -3.37; Cu 2.51 0.00 -3.35; Cu -2.51 0.00 -3.35; Cu 0.00 2.51 -3.35; Cu 0.00 -2.51 -3.35"}, "saddle of the hop": {"energy_over_the_lowest_site_eV": 0.562, "place": "a bridge", "nearest_neighbours_A": "2 Cu at 2.33", "height_over_the_clean_slab's_outermost_atom_A": 1.89, "most_displaced_atom_of_the_slab": "Cu, by 0.06 Å", "adatom's_Bader_charge_e": 0.8, "adatom's_Hirshfeld_moment_muB": 0.0, "change_in_the_work_function_eV": -0.15, "adatom's_rough_share_of_the_motion_along_the_path": 0.95, "atoms_around_the_adatom_A": "Al 0.00 0.00 0.00; Cu 1.31 0.00 -1.93; Cu -1.31 0.00 -1.93; Cu 1.25 -2.48 -1.85; Cu 1.25 2.48 -1.85; Cu -1.26 2.48 -1.85; Cu -1.26 -2.48 -1.85; Cu 0.00 -1.26 -3.65; Cu 0.00 1.26 -3.65"}, "saddle of the exchange": {"energy_over_the_lowest_site_eV": 0.797, "nearest_neighbours_A": "1 Cu at 2.33, 2 Cu at 2.35, 1 Cu at 2.52", "height_over_the_clean_slab's_outermost_atom_A": 1.18, "most_displaced_atom_of_the_slab": "Cu, by 1.44 Å, with its neighbours 2 Cu at 2.29, 1 Al at 2.33, 1 Cu at 2.55, 1 Cu at 2.64 Å", "adatom's_Bader_charge_e": 1.22, "adatom's_Hirshfeld_moment_muB": 0.0, "change_in_the_work_function_eV": 0.03, "adatom's_rough_share_of_the_motion_along_the_path": 0.33, "atoms_around_the_adatom_A": "Al 0.00 0.00 0.00; Cu -1.64 -1.64 -0.24; Cu 1.78 -0.98 -1.18; Cu -0.98 1.78 -1.18; Cu 1.59 1.59 -1.12; Cu 0.35 0.35 -2.86; Cu -2.14 0.41 -2.88; Cu 0.41 -2.14 -2.88; Cu -0.74 -3.52 -1.19; Cu -3.52 -0.74 -1.19; Cu 1.72 -3.44 -1.19; Cu -3.44 1.72 -1.19; Cu -2.06 -2.06 -2.81; Cu 0.38 2.88 -2.92; Cu 2.88 0.38 -2.92"}, "end of the exchange": {"nearest_neighbours_A": "1 Cu at 2.40, 2 Cu at 2.51, 1 Cu at 2.55, 4 Cu at 2.58, 1 Cu at 2.65", "height_over_the_clean_slab's_outermost_atom_A": 0.15, "most_displaced_atom_of_the_slab": "Cu, by 2.46 Å, with its neighbours 1 Cu at 2.39, 2 Cu at 2.40, 1 Al at 2.40 Å", "place": "in the place of the atom that it pushed out", "adatom's_Bader_charge_e": 1.51, "adatom's_Hirshfeld_moment_muB": 0.0, "change_in_the_work_function_eV": -0.13, "atoms_around_the_adatom_A": "Al 0.00 0.00 0.00; Cu -1.33 -1.34 1.49; Cu 2.51 -0.04 -0.15; Cu -0.04 2.51 -0.15; Cu 1.22 1.22 -1.87; Cu -1.29 1.21 -1.87; Cu 1.21 -1.29 -1.87; Cu -2.58 -0.04 -0.10; Cu -0.03 -2.58 -0.10; Cu -1.30 -1.30 -1.91; Cu 2.48 2.48 -0.14; Cu -2.55 2.47 -0.15; Cu 2.48 -2.55 -0.15; Cu -2.58 -2.58 -0.13; Cu -0.03 -0.03 -3.67"}}, "clean_surface": {"work_function_eV": {"r²SCAN+rVV10": 4.6, "PBEsol": 4.63, "RPBE": 4.31}, "top_layer's_d_band_centre_from_the_Fermi_level_eV": {"r²SCAN+rVV10": {"Cu": -2.51}}}, "free_atom": {"moment_muB": {"r²SCAN+rVV10": 1.0, "PBEsol": 1.0, "RPBE": 1.0}}, "run_times": ["r²SCAN+rVV10 relaxation of a bulk metal in the DFT code (1 atoms): 8 s on 8 vCPUs (AMD EPYC).", "r²SCAN+rVV10 relaxation of a clean slab (80 atoms): 375 s on 16 vCPUs (AMD EPYC).", "search for sites and paths on the learned potential PET-MAD-S v1.6.0 (81 atoms): 143 s on 8 vCPUs (AMD EPYC).", "r²SCAN+rVV10 single points that steer the search in the DFT code, 3 runs (81 atoms): 66 to 149 s each on 16 vCPUs (Intel Xeon).", "search for sites and paths on the learned potential PET-OMAD-S v1.0.0, corrected to the DFT points so far, 3 runs (81 atoms): 86 to 226 s each on 8 vCPUs (AMD EPYC).", "r²SCAN+rVV10 points that settle a minimum, and its search for lower states, in the DFT code, 2 runs (81 atoms): 467 to 510 s each on 16 vCPUs (AMD EPYC, Intel Xeon).", "r²SCAN+rVV10 points that settle a saddle, and its search for lower states, in the DFT code, 2 runs (81 atoms): 573 to 586 s each on 16 vCPUs (AMD EPYC, Intel Xeon).", "r²SCAN+rVV10 single point of a clean slab, with the search for lower states, in the DFT code (80 atoms): 395 s on 16 vCPUs (AMD EPYC).", "r²SCAN+rVV10 states of a free atom in the DFT code (1 atoms): 222 s on 8 vCPUs (AMD EPYC).", "r²SCAN+rVV10 single points for the adatom's vibrations in the DFT code, 2 runs (81 atoms): 228 to 407 s each on 16 vCPUs (Intel Xeon).", "PBEsol relaxation of a bulk metal in the DFT code (1 atoms): 7 s on 8 vCPUs (AMD EPYC).", "PBEsol relaxation of a clean slab, 2 runs (80 atoms): 21 to 191 s each on 16 vCPUs (AMD EPYC).", "PBEsol single point of a clean slab, with the search for lower states, in the DFT code (80 atoms): 195 s on 16 vCPUs (AMD EPYC).", "PBEsol states of a free atom in the DFT code (1 atoms): 65 s on 8 vCPUs (AMD EPYC).", "PBEsol points that settle a minimum, and its search for lower states, in the DFT code (81 atoms): 335 s on 16 vCPUs (Intel Xeon 6975P-C).", "PBEsol points that settle a saddle, and its search for lower states, in the DFT code, 2 runs (81 atoms): 266 to 413 s each on 16 vCPUs (Intel Xeon, Intel Xeon 6975P-C).", "RPBE relaxation of a bulk metal in the DFT code (1 atoms): 6 s on 8 vCPUs (AMD EPYC).", "RPBE relaxation of a clean slab, 2 runs (80 atoms): 19 to 221 s each on 16 vCPUs (AMD EPYC).", "RPBE single point of a clean slab, with the search for lower states, in the DFT code (80 atoms): 235 s on 16 vCPUs (AMD EPYC).", "RPBE states of a free atom in the DFT code (1 atoms): 41 s on 8 vCPUs (AMD EPYC).", "RPBE points that settle a minimum, and its search for lower states, in the DFT code (81 atoms): 541 s on 16 vCPUs (AMD EPYC 9755).", "RPBE points that settle a saddle, and its search for lower states, in the DFT code, 2 runs (81 atoms): 378 to 409 s each on 16 vCPUs (AMD EPYC, Intel Xeon 6975P-C)."]}